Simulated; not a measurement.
{"formula": "ZnGa3ON3", "space_group": "P1", "property": "point defect", "of": {"defect": "O on N's site", "site": ["N", "1a", 0.1498, 0.326, 0.4403]}, "method": {"name": "HSE06 supercell at one k-point, with the atoms held where r²SCAN left them after a search in PBEsol, and corrected for its size", "program": "VASP 6.6.1, with our DFT code for the band gap and the permittivities, and pydefect 0.10.1 for the correction"}, "notes": ["Only the nearest neighbours are listed, so longer bonds may be left out.", "The remaining notes are on the crystal's structure and ground state.", "The gap of an oxide of Zn, Cd, In or tetravalent Sn in r²SCAN is often half the real one."], "caution": "Some of these results are doubtful; see the notes after them.", "values": {"host_band_gap_eV": 2.61, "stable_charges": [1, 0], "transition_levels": [{"charges": "+1/0", "above_valence_band_eV": 2.58, "below_conduction_band_eV": 0.03, "kind": "shallow donor"}]}, "structure": {"cell": {"a": 6.395, "b": 6.395, "c": 10.393, "alpha": 90.03, "beta": 90.05, "gamma": 119.99}, "sites": [["Zn", "1a", 0, 0, 0], ["Zn", "1a", 0.1609, 0.8238, 0.2469], ["Zn", "1a", 0.4902, 0.496, 0.4992], ["Zn", "1a", 0.6615, 0.8387, 0.7503], ["Ga", "1a", 0.1494, 0.3239, 0.7559], ["Ga", "1a", 0.1569, 0.3376, 0.2557], ["Ga", "1a", 0.1579, 0.8303, 0.7543], ["Ga", "1a", 0.4832, 0.9973, 0.0055], ["Ga", "1a", 0.4829, 0.487, 0.0044], ["Ga", "1a", 0.5011, 0.0031, 0.5057], ["Ga", "1a", 0.6481, 0.828, 0.2561], ["Ga", "1a", 0.6577, 0.3231, 0.7541], ["Ga", "1a", 0.6584, 0.3285, 0.2543], ["Ga", "1a", 0.983, 0.4841, 0.5039], ["Ga", "1a", 0.985, 0.0023, 0.5061], ["Ga", "1a", 0.9913, 0.4963, 0.0042], ["O", "1a", 0.1554, 0.8286, 0.4501], ["O", "1a", 0.4846, 0.4846, 0.7016], ["O", "1a", 0.6442, 0.8216, 0.9498], ["O", "1a", 0.9831, 1.0011, 0.1995], ["N", "1a", 0.1498, 0.326, 0.4403], ["N", "1a", 0.1599, 0.338, 0.9402], ["N", "1a", 0.16, 0.8228, 0.9407], ["N", "1a", 0.4841, 0.9993, 0.69], ["N", "1a", 0.4898, 0.4957, 0.1915], ["N", "1a", 0.4992, 0.0016, 0.1899], ["N", "1a", 0.6564, 0.3294, 0.9406], ["N", "1a", 0.6594, 0.3262, 0.4404], ["N", "1a", 0.6602, 0.8367, 0.441], ["N", "1a", 0.9837, 0.4865, 0.19], ["N", "1a", 0.9896, 0.4962, 0.6905], ["N", "1a", 0.9998, 0.9996, 0.6908]], "relaxed_in": "r²SCAN", "starting_structure": "a calculated one from the Open Quantum Materials Database"}, "ground_state": {"method": "r²SCAN", "program": "our DFT code", "energy_above_hull_meV_per_atom": 32, "magnetic_order": "none"}, "notes_on_the_results": {"notes": ["Charges from +1 to −1 were calculated, in a supercell of 96 atoms whose images lie 11.1 Å apart. There, at one mean-value k-point, away from Γ, VASP relaxed eleven defect structures with PBEsol, and then, with r²SCAN, the best at each charge that the defect held. A relaxation stops, often at its first step in the second functional, once it is predicted to gain under 4 meV more in the first or 8 meV in the second, and that gain is counted. One that runs out of steps may have up to 50 meV left. The size correction (after Kumagai and Oba) uses a static permittivity of 9.6 to 10.9 by axis. Of three sites it is on the one that is lowest at a charge of +1, by 0.01 and 0.31 eV in PBEsol. Its other charges were started only there, and on another site its levels may differ. Of the twelve sites that N has, only three were calculated.", "VASP then ran HSE06 on two of the defect's structures and on the perfect cell, with the atoms held. Those are the states that were stable in r²SCAN or might become so, and the hybrid hasn't tested any other charge. The valence-band top is the perfect cell's highest level, moved by r²SCAN's step from its k-point to the true top, and the gap of 2.6 eV is HSE06's by our DFT code.", "As the Fermi level rises through the gap, the defect's charge goes from +1 to 0. (+1/0) is shallow: no deeper state of its electron was found, and a hydrogen-like model with a calculated band mass of 0.19 free-electron masses binds it by roughly 0.026 eV. No negative state was found to be stable in the gap.", "Counting from the valence-band top, the study from r²SCAN's energies, in the same gap, has (+1/0) shallow, about 0.026 eV from the conduction-band bottom by a hydrogen-like model.", "At a charge of +1, it has 3 Ga at 1.98 Å and 1 Zn at 2.09 Å, where N had 3 Ga at 1.92 Å and 1 Zn at 1.98 Å.", "In HSE06 some of the charge is in a band at a charge of 0, so that state is left out.", "At a charge of −1 the extra electrons spread widely from each of the search's usual starting structures that settled in PBEsol, whose conduction band lies too low. So three distorted starting structures were relaxed again at a k-point where that band lies 0.74 eV higher. The lowest structure that kept those electrons localised was relaxed in r²SCAN at the usual k-point, and kept them there too.", "These further numbers aren't settled. A state at a charge of 0 isn't counted, since some of the charge is in a band. If it is counted, then by HSE06's own states, at +1 and 0, (+1/0) lies 0.57 eV inside the conduction band. The energy of so spread an electron depends on the cell. At its one k-point, the perfect crystal's lowest empty level lies 1.01 eV above the conduction-band bottom, and the electron gains up to 0.12 eV by exchange with itself.", "A shallow level's depth isn't the hybrid's own, since the model takes its mass and permittivity from the study in r²SCAN. HSE06 often makes so wide a gap too narrow, by a few tenths of an eV or, in the widest, by over 2 eV, so levels may lie further from one edge or both than is given, and one just inside the true gap may be missed."], "on_the_method": {"known_error": "This sort of defect wasn't checked systematically, but donors' levels deeper than 0.1 eV were 0.3 eV from measured ones on average, and anion vacancies' 0.5 eV."}}, "run_times": {"this_property": ["Our DFT code, r²SCAN single point (32 atoms, 32 k-points): 27 s on 4 vCPUs (Intel Xeon 6975P-C).", "Our DFT code, HSE06 single point (32 atoms, 32 k-points): 8.1 min on 16 vCPUs (AMD EPYC).", "Our DFT code, r²SCAN single point with band energies (32 atoms, 60 k-points, bands at 4 k-points): 56 s on 16 vCPUs (Intel Xeon).", "Our DFT code, r²SCAN DFPT Γ-point phonons, permittivity and Born charges with their ground state (32 atoms, 60 k-points, 120-point k-mesh for the density and further k-points of its own for the field's response): 13 min on 16 vCPUs (AMD EPYC).", "pydefect, finite-size charge corrections, 12 runs: 2 to 3 s each on 4 vCPUs, summing to 30 s.", "Its runs, timed or not, include those on the perfect crystal, and the semilocal search for the defect's structures."]}}